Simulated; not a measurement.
{"formula": "C14H10N4", "space_group": "P-1", "property": "effective masses", "method": {"name": "r²SCAN+rVV10 without spin–orbit coupling or phonons, as the bare bands' conductivity masses, averaged over each edge's carriers at 300 K", "program": "The DFT code and BoltzTraP2 26.3.1", "known_error": "We have no test on crystals of molecules, whose masses depend strongly on the functional, and whose real carriers often hop as small polarons."}, "notes": ["A carrier's mass is the harmonic mean over directions.", "The distance to the next band is the least at one k-point, among the states within 0.1 eV of the edge.", "Coordinates of k are in the reciprocal axes of the conventional cell.", "The remaining notes are on the crystal's structure and ground state.", "In a crystal of molecules, the gap in r²SCAN+rVV10 was typically 35 to 45% narrower than by G₀W₀ in our tests."], "caution": "Some of these results are doubtful; see the notes after them.", "values": {"electron_mass_mₑ": 1.3, "electron_masses_by_direction_mₑ": {"at 13° from [111]": 0.57, "at 8° from [11−1]": 2.6, "at 15° from [1−10]": 5.9}, "electron_density_of_states_mass_mₑ": 1.9, "effective_density_of_conduction_states_at_300_K_per_cm3": 6.5e+19, "conduction_bottom_at": "zone-boundary point k = (0, 0.5, 0)", "distance_to_the_next_conduction_band_eV": 0.67, "hole_mass_mₑ": 2.7, "hole_masses_by_direction_mₑ": {"at 14° from a": 1.2, "at 2° from [011]": 4.1, "at 16° from [01−1]": 24}, "hole_density_of_states_mass_mₑ": 5.2, "effective_density_of_valence_states_at_300_K_per_cm3": 3e+20, "valence_top_at": "zone-boundary point k = (0.5, −0.5, 0.5)", "distance_to_the_next_valence_band_eV": 0.03}, "structure": {"cell": {"a": 6.31, "b": 6.607, "c": 7.002, "alpha": 109.9, "beta": 90.33, "gamma": 107.26}, "sites": [["C", "2i", 0.0034, 0.3003, 0.1001], ["C", "2i", 0.1643, 0.1599, 0.7496], ["C", "2i", 0.2297, 0.3158, 0.1123], ["C", "2i", 0.3113, 0.238, 0.9271], ["C", "2i", 0.3453, 0.6004, 0.4657], ["C", "2i", 0.3672, 0.4094, 0.3108], ["C", "2i", 0.4771, 0.6898, 0.6526], ["H", "2i", 0.0741, 0.6456, 0.7617], ["H", "2i", 0.2165, 0.0999, 0.5985], ["H", "2i", 0.2312, 0.6841, 0.4357], ["H", "2i", 0.4845, 0.2417, 0.9196], ["H", "2i", 0.4652, 0.8419, 0.7703], ["N", "2i", 0.0494, 0.8482, 0.251], ["N", "2i", 0.1307, 0.7799, 0.0733]], "relaxed_in": "r²SCAN+rVV10", "starting_structure": "a measured one from the Crystallography Open Database"}, "ground_state": {"method": "r²SCAN+rVV10", "program": "dft", "energy_above_hull_meV_per_atom": 289, "magnetic_order": "none"}, "notes_on_the_results": {"notes": ["HSE06 puts the valence top near k = (0.39, 0.3, −0.12), so the holes' masses may differ from these.", "The remaining notes are on the crystal's structure and ground state.", "Its volume ends 6% smaller than in the measured structure from which it began. The calculation leaves out thermal and zero-point expansion."]}, "run_times": {"this_property": ["r²SCAN+rVV10 single point with band energies, 5 runs (28 atoms, 36 k-points): from 4 s (bands at 106 k-points) to 14 s (bands at 320 k-points) on 16 vCPUs, summing to 50 s.", "BoltzTraP2, band interpolation and Boltzmann transport (28 atoms, 3 bands, 623 irreducible k-points): 7 s on 4 vCPUs (Intel Xeon).", "Together these used 14 vCPU-minutes."]}}